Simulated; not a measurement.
{"formula": "Hf2ZrPd3", "space_group": "Cmmm", "property": "relaxed structure and formation energy", "method": {"name": "r²SCAN", "program": "dft", "known_error": "On alloys and other crystals with few anions or none in our tests, it missed measured formation enthalpies by 0.05 eV per atom and volumes by 1.5% on average. Its competing phases and elements may have used any of our builds. Put on one zero, their energies agreed within 0.13 meV per atom in nine of ten, but about one magnetic run in fifty ended in another state."}, "notes": ["The values with spin–orbit coupling rest on a further run, with no atom moved and the spins started along c. All the others leave it out.", "The hull is built from a list of measured and predicted phases of these elements, in the same method. Most of those were relaxed by a learned potential and then loosely by DFT, which in a few left the potential's cell as it was.", "In our tests the cohesive energies of 22 transition metals missed by 0.4 eV per atom on average, and a compound carries its elements' errors in proportion.", "The states at the Fermi level are averaged over about 0.1 eV.", "A label such as Pd1 counts that element's sites, in the structure's order.", "The formation energy is relative to hcp Hf, ω-Zr (lower in r²SCAN than its usual form) and fcc Pd (ferromagnetic in r²SCAN, unlike the real metal; the moments lower that metal by about 10 meV per Pd atom).", "Our list of phases has no other structure of this formula, so none was compared."], "caution": "Some of these results are doubtful; see the notes after them.", "structure": {"cell": {"a": 4.613, "b": 14.523, "c": 3.286}, "sites": [["Hf", "4i", 0, 0.3375, 0], ["Zr", "2a", 0, 0, 0], ["Pd", "2c", 0.5, 0, 0.5], ["Pd", "4j", 0, 0.1818, 0.5]], "relaxed_in": "r²SCAN", "before_relaxation": {"source": "a calculated one from the Alexandria database", "space_group": "Cmmm", "cell": {"a": 4.611, "b": 14.157, "c": 3.411}, "sites": [["Hf", "4i", 0, 0.3365, 0], ["Zr", "2a", 0, 0, 0], ["Pd", "2c", 0.5, 0, 0.5], ["Pd", "4j", 0, 0.1779, 0.5]]}}, "values": {"formation_energy_eV_per_atom": -0.602, "energy_above_hull_meV_per_atom": 81, "cohesive_energy_eV_per_atom": 5.72, "band_gap_eV": 0.0, "states_at_fermi_level_per_eV_per_atom": 0.88, "unenhanced_sommerfeld_coefficient_mJ_per_K2_per_mol_of_atoms": 2.07, "density_g_per_cm3": 11.58, "volume_Å3_per_atom": 18.35, "magnetic_order": "antiferromagnetic", "kind_of_order_is_decided_in_this_method": false, "net_moment_μB_per_formula_unit": 0.0, "formation_energy_with_spin_orbit_eV_per_atom": -0.604, "band_gap_with_spin_orbit_eV": 0.0, "states_at_fermi_level_with_spin_orbit_per_eV_per_atom": 0.86, "dimensions_of_bonding": 3, "is_polar": false, "nearest_neighbours_Å": {"Hf–Pd": 2.8, "Zr–Pd": 2.83}, "neighbours": {"Hf": "8 Pd (2 at 2.80, 4 at 2.85 and 2 at 2.88 Å), 4 Hf (2 at 3.29 and 2 at 3.43 Å) and 2 Zr at 3.30 Å", "Zr": "8 Pd (4 at 2.83 and 4 at 3.11 Å), 2 Zr at 3.29 Å and 4 Hf at 3.30 Å", "Pd1": "4 Zr at 2.83 Å, 4 Hf at 2.88 Å and 2 Pd at 3.29 Å", "Pd2": "6 Hf (2 at 2.80 and 4 at 2.85 Å), 4 Pd (2 at 3.04 and 2 at 3.29 Å) and 2 Zr at 3.11 Å"}, "lowest_mixture_of_other_formulas": [{"formula": "HfPd", "space_group": "Cmcm", "share_of_atoms": 0.667, "formation_energy_eV_per_atom": -0.684, "structure_is_from": "the Materials Project"}, {"formula": "ZrPd", "space_group": "Cmcm", "share_of_atoms": 0.333, "formation_energy_eV_per_atom": -0.68, "structure_is_from": "the Materials Project"}], "energy_above_that_mixture_meV_per_atom": 81}, "notes_on_the_results": {"notes": ["DFT reaches this structure both by itself and after a learned potential has taken the relaxation's first steps. No distortion of lower symmetry was looked for, except any that an order of spins or orbitals brings, so the crystal may be unstable against one.", "The magnetic order is undecided, since the lowest states are too close to rank with confidence. Only some starts reach its moments, and DFT often gives such a metal moments that the real one lacks, so this one's may not be real."]}, "run_times": {"relaxation_and_ground_state": ["The learned potential PET-MAD, first guess at the structure, which DFT may not use (6 atoms): 11 s on 4 vCPUs (AMD EPYC).", "r²SCAN single point, 19 runs: from 14 s (6 atoms, 96 k-points, spin-polarised) to 56 s (12 atoms, 144 k-points, spin-polarised, light settings) on 4 vCPUs (Intel Xeon), summing to 9.3 min.", "r²SCAN single point, 4 runs (spin-polarised): from 22 s (12 atoms, 192 k-points, light settings) to 57 s (12 atoms, 384 k-points) on 16 vCPUs (Intel Xeon), summing to 2.5 min.", "r²SCAN relaxation, 9 runs: from 18 s (6 atoms, 336 k-points, spin-polarised, 7 steps) to 13 min (24 atoms, 96 k-points, spin-polarised, 11 steps) on 16 vCPUs (Intel Xeon), summing to 27 min.", "r²SCAN relaxation (6 atoms, 120 k-points, spin-polarised, 6 steps): 47 s on 4 vCPUs (Intel Xeon).", "r²SCAN single point with band energies (12 atoms, 384 k-points, bands at 294 k-points, spin-polarised): 89 s on 16 vCPUs (Intel Xeon).", "r²SCAN single point with density of states (12 atoms, 108 k-points, 864-point k-mesh for the density of states, spin-polarised): 26 s on 16 vCPUs (Intel Xeon).", "r²SCAN+SOC single point with density of states (12 atoms, 108 k-points, 864-point k-mesh for the density of states): 3.1 min on 16 vCPUs (Intel Xeon).", "Together these used 10 vCPU-hours."]}}